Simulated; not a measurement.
{"formula": "Cs5HI4", "space_group": "I4", "property": "band gap", "method": {"name": "HSE06, without phonons or spin–orbit coupling, but for the values that name the coupling", "program": "dft"}, "notes": ["The change that spin–orbit coupling makes to the gap is from HSE06 made self-consistent with it.", "Coordinates of k are in the reciprocal axes of the conventional cell."], "values": {"band_gap_eV": 4.06, "gap_type": "indirect", "valence_top_at": "zone-boundary point k = (0.5, 0.5, 0.5)", "conduction_bottom_at": "Γ", "least_direct_gap_eV": 4.24, "least_direct_gap_at": "Γ", "band_gap_with_spin_orbit_eV": 4.06, "least_direct_gap_with_spin_orbit_eV": 4.23}, "structure": {"cell": {"a": 11.706, "c": 7.583}, "sites": [["Cs", "2a", 0, 0, 0], ["Cs", "8c", 0.0926, 0.2688, 0.4514], ["H", "2a", 0, 0, 0.4171], ["I", "8c", 0.087, 0.3046, 0.9499]], "relaxed_in": "r²SCAN+rVV10", "starting_structure": "a calculated one from the Alexandria database"}, "ground_state": {"method": "r²SCAN+rVV10", "program": "dft", "energy_above_hull_meV_per_atom": 63, "band_gap_eV": 3.46, "band_gap_with_spin_orbit_eV": 3.46, "magnetic_order": "none"}, "notes_on_the_results": {"on_the_method": {"known_error": "In our tests on ten ionic halides to which it gave 4 to 6 eV, HSE06 was 1.1 to 2.6 eV narrower than the measured band gap."}}, "run_times": {"this_property": ["HSE06 single point with band energies, 2 runs (10 atoms, 3×3×3 k-mesh): 18 s (bands at 2 k-points) and 37 s (bands at 4 k-points) on 16 vCPUs (Intel Xeon).", "HSE06+SOC single point with band energies (10 atoms, 3×3×3 k-mesh, bands at 2 k-points): 3.1 min on 32 vCPUs (Intel Xeon).", "Together these used 1.9 vCPU-hours."]}}